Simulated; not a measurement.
{"formula": "AgSO4", "space_group": "I-4", "property": "relaxed structure and formation energy", "method": {"name": "r²SCAN", "program": "dft", "known_error": "On oxides and halides in our tests, it missed measured formation enthalpies by 0.07 eV per atom and volumes by 1% on average. Its competing phases and elements may have used any of our builds. Put on one zero, their energies agreed within 0.13 meV per atom in nine of ten, but about one magnetic run in fifty ended in another state."}, "notes": ["A learned potential took the relaxation's first steps, and DFT finished it. No distortion of lower symmetry was looked for, except any that an order of spins or orbitals brings, so the crystal may be unstable against one.", "The hull is built from a list of measured and predicted phases of these elements, in the same method. Most of those were relaxed by a learned potential and then loosely by DFT, which in a few left the potential's cell as it was.", "In our tests the cohesive energies of 22 transition metals missed by 0.4 eV per atom on average, and a compound carries its elements' errors in proportion.", "The formation energy is relative to fcc Ag, orthorhombic S₈ and O₂ molecules.", "Its gap is called direct or indirect in the zone of the magnetic cell, which is twice as large as the crystal's primitive cell and folds its bands.", "r²SCAN can choose the wrong magnetic order, or give one to a crystal that really has none."], "caution": "Some of these results are doubtful; see the notes after them.", "values": {"formation_energy_eV_per_atom": -0.993, "energy_above_hull_meV_per_atom": 20, "cohesive_energy_eV_per_atom": 3.86, "band_gap_eV": 0.59, "gap_is_direct": false, "least_direct_gap_eV": 0.79, "density_g_per_cm3": 4.19, "volume_Å3_per_atom": 13.48, "magnetic_order": "antiferromagnetic", "kind_of_order_is_decided_in_this_method": true, "net_moment_μB_per_formula_unit": 0.0, "dimensions_of_bonding": 3, "is_polar": false, "nearest_neighbours_Å": {"S–O": 1.48, "Ag–O": 2.17}, "neighbours": {"Ag": "4 O at 2.17 Å [AgO₄, with angles of 91 and 163°]", "S": "4 O at 1.48 Å", "O": "1 S at 1.48 Å and 1 Ag at 2.17 Å (S–O–Ag 119°)"}, "lowest_mixture_of_other_formulas": [{"formula": "Ag2S2O7", "space_group": "P-1", "share_of_atoms": 0.917, "formation_energy_eV_per_atom": -1.082, "structure_is_from": "the Materials Project"}, {"formula": "O2", "space_group": "C2/m", "share_of_atoms": 0.083, "formation_energy_eV_per_atom": -0.028, "structure_is_from": "the Materials Project"}], "energy_above_that_mixture_meV_per_atom": 1}, "structure": {"cell": {"a": 5.907, "c": 4.637}, "sites": [["Ag", "2a", 0, 0, 0], ["S", "2c", 0, 0.5, 0.25], ["O", "8g", 0.13, 0.3388, 0.0688]], "relaxed_in": "r²SCAN", "before_relaxation": {"source": "a calculated one from the Alexandria database", "space_group": "I-4", "cell": {"a": 5.997, "c": 5.064}, "sites": [["Ag", "2a", 0, 0, 0], ["S", "2c", 0, 0.5, 0.25], ["O", "8g", 0.1287, 0.3387, 0.0844]]}}, "notes_on_the_results": {"notes": ["Through its 4 O, Ag shares corners with 4 S. Through its 4 O, S shares corners with 4 Ag.", "The crystal lies 20 meV per atom above another structure of this formula, one from the Materials Project in space group C2/c. That structure has a formation energy of −1.013 eV per atom and 13.1 Å³ per atom, and is listed with 48 atoms in its primitive cell. On its own mesh of k-points, that structure's gap is 0.6 eV in r²SCAN (a full calculation may find another magnetic order, and a gap that differs by about 1 eV).", "Another structure of this formula, one from the Materials Project in space group P-1, lies 15 meV per atom below the crystal.", "Without a U, the gap in r²SCAN of a compound with moments on an open d shell can be several times too narrow."]}, "run_times": {"relaxation_and_ground_state": ["The learned potential PET-MAD, first guess at the structure, which DFT may not use (6 atoms): 12 s on 4 vCPUs (Intel Xeon).", "r²SCAN single point, 9 runs: from 7 s (6 atoms, 108 k-points, spin-polarised) to 15 s (12 atoms, 96 k-points, spin-polarised, light settings) on 4 vCPUs (AMD EPYC), summing to 90 s.", "r²SCAN single point, 7 runs (spin-polarised): from 7 s (12 atoms, 128 k-points, light settings) to 14 s (6 atoms, 1,296 k-points) on 16 vCPUs (AMD EPYC), summing to 71 s.", "r²SCAN relaxation, 3 runs (spin-polarised): from 8 s (12 atoms, 128 k-points, 2 steps) to 14 s (12 atoms, 96 k-points, 9 steps) on 16 vCPUs (AMD EPYC), summing to 34 s.", "r²SCAN single point with band energies, 2 runs (12 atoms, 648 k-points, spin-polarised): 13 s (bands at 16 k-points) and 20 s (bands at 126 k-points) on 16 vCPUs (AMD EPYC).", "Together these used 44 vCPU-minutes."]}}